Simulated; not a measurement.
{"formula": "Li4Sr2PbGe", "space_group": "Pmm2", "property": "band gap", "method": {"name": "HSE06, without phonons or spin–orbit coupling, but for the values that name the coupling", "program": "dft", "known_error": "In our tests HSE06 closed several narrow gaps, of up to 0.3 eV, and an optical one of 0.75 eV. A zero can also be false where the real crystal has a lower symmetry."}, "values": {"band_gap_eV": 0.0, "band_gap_with_spin_orbit_eV": 0.0}, "structure": {"cell": {"a": 4.785, "b": 6.464, "c": 6.469}, "sites": [["Li", "2g", 0, 0.2011, 0], ["Li", "2h", 0.5, 0.273, 0.1949], ["Sr", "1a", 0, 0, 0.5265], ["Sr", "1d", 0.5, 0.5, 0.7077], ["Pb", "1b", 0, 0.5, 0.3213], ["Ge", "1c", 0.5, 0, 0.8783]], "relaxed_in": "r²SCAN", "starting_structure": "a calculated one from the Open Quantum Materials Database"}, "ground_state": {"method": "r²SCAN", "program": "dft", "energy_above_hull_meV_per_atom": 7, "band_gap_eV": 0.0, "band_gap_with_spin_orbit_eV": 0.0, "magnetic_order": "none"}, "notes_on_the_results": {"notes": ["The valence and conduction bands overlap, by at least 0.38 eV.", "When HSE06 is made self-consistent with spin–orbit coupling, any gap is still under 0.05 eV."]}, "run_times": {"this_property": ["HSE06 single point with band energies (8 atoms, 108 k-points, bands at 7 k-points): 39 s on 16 vCPUs (Intel Xeon).", "HSE06+SOC single point with band energies (8 atoms, 108 k-points, bands at 3 k-points): 3.6 min on 16 vCPUs (Intel Xeon).", "Together these used 69 vCPU-minutes."]}}